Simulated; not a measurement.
{"formula": "Ag3Sc3ZrTe8", "space_group": "R-3m", "property": "a calculation that gave no result", "of": {"calculation": "an absorption spectrum with spin–orbit coupling", "settings": {"gap": "HSE06", "wavelength": 589, "thickness": 500}}, "method": {"name": "an absorption spectrum with spin–orbit coupling, for the crystal as relaxed in r²SCAN+rVV10", "program": "dft"}, "notes": ["The remaining notes are on the crystal's structure and ground state.", "The ground state's two gaps alone don't show whether spin–orbit coupling has inverted the bands.", "r²SCAN+rVV10 puts Cu's and Ag's filled d levels too high, so such a compound's gap is typically 0.6 to 1.1 eV too narrow, and can close.", "With spin–orbit coupling a gap in r²SCAN+rVV10 is usually too narrow, unless the bands are inverted, so it needn't be nearer the real one than the gap without."], "structure": {"cell": {"a": 8.294, "c": 21.056}, "sites": [["Ag", "9d", 0.5, 0, 0.5], ["Sc", "9e", 0.5, 0, 0], ["Zr", "3a", 0, 0, 0], ["Te", "6c", 0, 0, 0.2524], ["Te", "18h", 0.1662, 0.8338, 0.5863]], "relaxed_in": "r²SCAN+rVV10", "starting_structure": "a calculated one from the Alexandria database"}, "ground_state": {"method": "r²SCAN+rVV10", "program": "dft", "energy_above_hull_meV_per_atom": 64, "magnetic_order": "none"}, "notes_on_the_results": {"notes": ["With spin–orbit coupling r²SCAN's bands have no gap, against 0.25 eV without it, and a metal's spectrum with the coupling hasn't been set up here."]}, "run_times": {"this_calculation": ["r²SCAN single point, 2 runs (15 atoms): 5 s (3×3×3 k-mesh) and 10 s (98 k-points) on 4 vCPUs (AMD EPYC).", "r²SCAN single point with band energies (15 atoms, 4×4×4 k-mesh, bands at 60 k-points): 11 s on 16 vCPUs (AMD EPYC).", "r²SCAN single point with band energies (15 atoms, 4×4×4 k-mesh, bands at 14 k-points): 12 s on 4 vCPUs (AMD EPYC).", "r²SCAN+SOC single point with band energies (15 atoms, 50 k-points, with a search for the band edges over many further k-points): 12 s on 16 vCPUs (AMD EPYC).", "Together these used 7.9 vCPU-minutes."]}}